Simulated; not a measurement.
{"formula": "Fe3Pt2", "space_group": "Fdd2", "property": "relaxed structure and formation energy", "method": {"name": "r²SCAN", "program": "our DFT code", "known_error": "On magnetic metals in our tests, it missed measured formation enthalpies by 0.08 eV per atom and volumes by 2% on average. Its competing phases and elements may have used any of our builds. Put on one zero, their energies agreed within 0.13 meV per atom in nine of ten, but about one magnetic run in fifty ended in another state."}, "notes": ["A learned potential took the relaxation's first steps, and DFT finished it. No distortion of lower symmetry was looked for, except any that an order of spins or orbitals brings, so the crystal may be unstable against one.", "The values with spin–orbit coupling rest on a further run, with no atom moved and the spins started along c. All the others leave it out. In our tests on six compounds, our DFT code and VASP differed by 0.01 eV per atom on average in the coupling's effect on the formation energy.", "The hull is built from a list of measured and predicted phases of these elements, in the same method. Most of those were relaxed by a learned potential and then loosely by DFT, which in a few left the potential's cell as it was.", "In our tests the cohesive energies of 22 transition metals missed by 0.4 eV per atom on average, and a compound carries its elements' errors in proportion.", "The states at the Fermi level are averaged over about 0.1 eV.", "A label such as Fe1 counts that element's sites, in the structure's order.", "The formation energy is relative to ferromagnetic bcc Fe and fcc Pt.", "r²SCAN puts the magnetic metals Cr, Fe and Co too low in energy beside many of their compounds, so one that has been made can seem unstable, most of all where that element is among its competing phases. In our tests, the formation energies of CoSb, Co₂P, Zr₂Co, HfCo₂, FeGe, FeSi and Cr₃Si lay about 0.1 to 0.2 eV per atom above measured ones, but those of Pt's alloys with Cr or Fe (CrPt₃, FePt, FePt₃ and Fe₃Pt) lay about as far below.", "r²SCAN can give a metal moments that are too large, or that the real one lacks, and can choose the wrong order."], "caution": "Some of these results are doubtful; see the notes after them.", "structure": {"cell": {"a": 8.852, "b": 12.871, "c": 4.84}, "sites": [["Fe", "8a", 0, 0, 0], ["Fe", "16b", 0.0277, 0.1007, 0.4605], ["Pt", "16b", 0.0247, 0.1979, 0.9432]], "relaxed_in": "r²SCAN", "before_relaxation": {"source": "a calculated one from the Alexandria database", "space_group": "Fdd2", "cell": {"a": 8.945, "b": 12.94, "c": 4.776}, "sites": [["Fe", "8a", 0, 0, 0], ["Fe", "16b", 0.0393, 0.1009, 0.4482], ["Pt", "16b", 0.031, 0.1985, 0.9251]]}}, "values": {"formation_energy_eV_per_atom": -0.18, "energy_above_hull_meV_per_atom": 108, "cohesive_energy_eV_per_atom": 5.25, "band_gap_eV": 0.0, "states_at_fermi_level_per_eV_per_atom": 0.46, "unenhanced_sommerfeld_coefficient_mJ_per_K2_per_mol_of_atoms": 1.09, "density_g_per_cm3": 13.44, "volume_Å3_per_atom": 13.79, "magnetic_order": "ferromagnetic", "kind_of_order_is_decided_in_this_method": true, "net_moment_μB_per_formula_unit": 10.1, "formation_energy_with_spin_orbit_eV_per_atom": -0.168, "band_gap_with_spin_orbit_eV": 0.0, "states_at_fermi_level_with_spin_orbit_per_eV_per_atom": 0.51, "dimensions_of_bonding": 3, "is_polar": true, "nearest_neighbours_Å": {"Fe–Pt": 2.57}, "neighbours": {"Fe1": "6 Pt (2 at 2.57, 2 at 2.58 and 2 at 2.69 Å) and 6 Fe (2 at 2.59 and 4 at 2.93 Å) [distorted anticuboctahedron]", "Fe2": "6 Pt at 2.58 to 2.86 Å and 6 Fe at 2.59 to 2.93 Å", "Pt": "9 Fe at 2.57 to 2.86 Å and 2 Pt at 2.80 Å"}, "lowest_mixture_of_other_formulas": [{"formula": "FePt", "space_group": "P4/mmm", "share_of_atoms": 0.6, "formation_energy_eV_per_atom": -0.341, "structure_is_from": "the Materials Project"}, {"formula": "Fe3Pt", "space_group": "Pm-3n", "share_of_atoms": 0.4, "formation_energy_eV_per_atom": -0.207, "structure_is_from": "Alexandria"}], "energy_above_that_mixture_meV_per_atom": 108, "lower_form_from_the_search_of_magnetic_orders": {"space_group": "Cc", "cell": {"a": 4.77, "b": 8.994, "c": 6.785, "beta": 109.27}, "sites": [["Fe", "4a", 0, 0.0822, 0], ["Fe", "4a", 0.1472, 0.4026, 0.7039], ["Fe", "4a", 0.2181, 0.1425, 0.3997], ["Pt", "4a", 0.2923, 0.3288, 0.0988], ["Pt", "4a", 0.3863, 0.1238, 0.8062]]}}, "notes_on_the_results": {"notes": ["The search of magnetic orders also led to another form, with space group Cc and 13.74 Å³ per atom, which is 11 meV per atom lower. That form is ferromagnetic, with moments of up to 3.20 μB within atomic spheres.", "Neighbours in that form: Fe1 has 6 Fe at 2.47 to 2.94 Å and 6 Pt at 2.59 to 2.94 Å. Fe2 has 5 Fe at 2.51 to 2.94 Å and 6 Pt at 2.56 to 2.75 Å. Fe3 has 5 Fe at 2.47 to 2.81 Å and 6 Pt at 2.58 to 2.80 Å. Pt1 has 9 Fe at 2.59 to 2.80 Å and 3 Pt (1 at 2.75, 1 at 2.78 and 1 at 2.85 Å). Pt2 has 9 Fe at 2.56 to 2.94 Å and 3 Pt (1 at 2.75, 1 at 2.78 and 1 at 2.85 Å) [distorted anticuboctahedron].", "The other values and the later notes are of the crystal, and not of that form.", "Another structure of this formula, one built by analogy with a form of Fe₃Ni₂, in space group P4/mmm, lies 91 meV per atom below the crystal. That structure has a formation energy of −0.271 eV per atom and 13.5 Å³ per atom, and is listed with 10 atoms in its primitive cell. On its own mesh of k-points, that structure's gap is zero in r²SCAN.", "The Fe₃Pt in the mixture lies 52 meV per atom below a measured form, which is in space group Pm-3m (COD 1523353)."]}, "run_times": {"relaxation_and_ground_state": ["The learned potential PET-OMat, first guess at the structure, which DFT may not use (10 atoms): 11 s on 4 vCPUs (Intel Xeon).", "Our DFT code, r²SCAN single point, 7 runs: from 19 s (10 atoms, 75 k-points, spin-polarised) to 60 s (20 atoms, 40 k-points, spin-polarised) on 4 vCPUs (AMD EPYC), summing to 4.2 min.", "Our DFT code, r²SCAN single point, 11 runs (spin-polarised): from 14 s (10 atoms, 324 k-points, light settings) to 78 s (20 atoms, 336 k-points) on 16 vCPUs, summing to 6.2 min.", "Our DFT code, r²SCAN relaxation, 4 runs (spin-polarised): from 38 s (10 atoms, 324 k-points, 8 steps) to 2.6 min (20 atoms, 144 k-points, 7 steps) on 16 vCPUs (AMD EPYC), summing to 5.3 min.", "Our DFT code, r²SCAN single point with band energies (10 atoms, 675 k-points, bands at 282 k-points, spin-polarised): 55 s on 16 vCPUs (AMD EPYC).", "Our DFT code, r²SCAN single point with density of states (10 atoms, 192 k-points, 1,536-point k-mesh for the density of states, spin-polarised): 33 s on 16 vCPUs (AMD EPYC).", "Our DFT code, r²SCAN+SOC single point with density of states (10 atoms, 192 k-points, 1,536-point k-mesh for the density of states): 91 s on 16 vCPUs (Intel Xeon).", "Together these used 4.1 vCPU-hours."]}}